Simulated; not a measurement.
{"formula": "Na3TiP3O9N", "space_group": "P1", "property": "Bader charges", "method": {"name": "r²SCAN+U (U = 1.4 eV on Ti), with Bader's analysis of the density", "program": "our DFT code", "known_error": "In our tests on over 100 crystals, our DFT code's and VASP's mean charges of an element differed by 0.01 e in the median, and by about 0.3 e at most, in perchlorates, where our DFT code's match a calculation with all the electrons."}, "notes": ["Sites are numbered by element in the order of the structure's list, and are given only where an element's atoms differ by 0.05 e or more.", "A Bader charge is not an oxidation state: in a salt it's usually smaller, and in an alloy it also counts how the atoms share the space.", "Our own script averages the atoms' charges, and gives any maximum of the density on a bond between two like atoms of a non-metal or metalloid to those atoms.", "The remaining notes are on the crystal's structure and ground state.", "r²SCAN+U can choose the wrong magnetic order, or give one to a crystal that really has none.", "A U can give moments to a compound with one d electron that really has none, as it does the metal SrVO₃, and VO₂, whose ions really pair.", "With a U, an order of the d orbitals can distort a crystal far more than it really does."], "caution": "The crystal's structure or ground state is in some doubt; see the notes after the results.", "values": {"mean_charges_e": {"Na": 0.91, "Ti": 2.15, "P": 3.8, "O": -1.56, "N": -2.22}, "charges_of_unlike_sites_e": {"O1": -1.55, "O2": -1.55, "O3": -1.54, "O4": -1.59, "O5": -1.53, "O6": -1.53, "O7": -1.56, "O8": -1.59, "O9": -1.59, "O10": -1.56, "O11": -1.56, "O12": -1.58, "O13": -1.59, "O14": -1.54, "O15": -1.55, "O16": -1.53, "O17": -1.59, "O18": -1.56, "O19": -1.53, "O20": -1.55, "O21": -1.56, "O22": -1.58, "O23": -1.54, "O24": -1.55, "O25": -1.56, "O26": -1.59, "O27": -1.59, "O28": -1.54, "O29": -1.54, "O30": -1.59, "O31": -1.59, "O32": -1.56, "O33": -1.55, "O34": -1.55, "O35": -1.58, "O36": -1.56}, "mean_basin_volumes_Å3": {"Na": 9.4, "Ti": 8.0, "P": 3.0, "O": 17.2, "N": 15.0}}, "structure": {"cell": {"a": 9.471, "b": 9.537, "c": 9.575, "alpha": 89.87, "beta": 89.8, "gamma": 89.92}, "sites": [["Na", "1a", 0, 0, 0], ["Na", "1a", 0.0124, 0.4884, 0.4974], ["Na", "1a", 0.108, 0.6011, 0.1005], ["Na", "1a", 0.2058, 0.8002, 0.7988], ["Na", "1a", 0.3053, 0.2982, 0.1848], ["Na", "1a", 0.4023, 0.1006, 0.8837], ["Na", "1a", 0.4975, 0.9873, 0.4884], ["Na", "1a", 0.5097, 0.5021, 0.9897], ["Na", "1a", 0.6087, 0.3842, 0.3879], ["Na", "1a", 0.7059, 0.1874, 0.6834], ["Na", "1a", 0.8041, 0.6882, 0.3003], ["Na", "1a", 0.898, 0.8865, 0.5984], ["Ti", "1a", 0.0856, 0.0748, 0.4161], ["Ti", "1a", 0.424, 0.5747, 0.5721], ["Ti", "1a", 0.5865, 0.9143, 0.072], ["Ti", "1a", 0.9229, 0.4139, 0.9138], ["P", "1a", 0.092, 0.157, 0.7427], ["P", "1a", 0.1675, 0.747, 0.4027], ["P", "1a", 0.2516, 0.4051, 0.824], ["P", "1a", 0.2568, 0.9062, 0.1576], ["P", "1a", 0.3402, 0.2455, 0.5798], ["P", "1a", 0.4161, 0.6584, 0.2451], ["P", "1a", 0.5899, 0.8272, 0.744], ["P", "1a", 0.6704, 0.2418, 0.0821], ["P", "1a", 0.7536, 0.5792, 0.6577], ["P", "1a", 0.7553, 0.078, 0.3271], ["P", "1a", 0.8383, 0.741, 0.9024], ["P", "1a", 0.9178, 0.3253, 0.2415], ["O", "1a", 0.0005, 0.3663, 0.1113], ["O", "1a", 0.0098, 0.1147, 0.6123], ["O", "1a", 0.0229, 0.2615, 0.3467], ["O", "1a", 0.0482, 0.6865, 0.3191], ["O", "1a", 0.1175, 0.4823, 0.8701], ["O", "1a", 0.1284, 0.8808, 0.4826], ["O", "1a", 0.1543, 0.0136, 0.2183], ["O", "1a", 0.1789, 0.0405, 0.8051], ["O", "1a", 0.1914, 0.8235, 0.041], ["O", "1a", 0.2261, 0.6406, 0.5065], ["O", "1a", 0.2821, 0.1375, 0.4767], ["O", "1a", 0.3237, 0.3271, 0.9401], ["O", "1a", 0.332, 0.5411, 0.1819], ["O", "1a", 0.3507, 0.5152, 0.7588], ["O", "1a", 0.3757, 0.3778, 0.4981], ["O", "1a", 0.3922, 0.9833, 0.1146], ["O", "1a", 0.4595, 0.1849, 0.664], ["O", "1a", 0.4828, 0.7694, 0.6392], ["O", "1a", 0.4943, 0.6169, 0.3792], ["O", "1a", 0.5096, 0.8658, 0.8765], ["O", "1a", 0.5241, 0.7172, 0.1418], ["O", "1a", 0.5524, 0.3089, 0.1634], ["O", "1a", 0.6207, 0.5005, 0.6138], ["O", "1a", 0.6275, 0.1123, 0.9996], ["O", "1a", 0.6507, 0.9718, 0.2669], ["O", "1a", 0.6749, 0.9443, 0.6802], ["O", "1a", 0.6887, 0.1617, 0.443], ["O", "1a", 0.7353, 0.3474, 0.9781], ["O", "1a", 0.7738, 0.8465, 0.0063], ["O", "1a", 0.8213, 0.6626, 0.5419], ["O", "1a", 0.8352, 0.4422, 0.3081], ["O", "1a", 0.8565, 0.4712, 0.7186], ["O", "1a", 0.8809, 0.6112, 0.9856], ["O", "1a", 0.8886, 0.999, 0.3673], ["O", "1a", 0.9567, 0.8071, 0.8211], ["O", "1a", 0.9883, 0.2171, 0.8496], ["N", "1a", 0.2041, 0.2917, 0.6933], ["N", "1a", 0.3035, 0.7932, 0.291], ["N", "1a", 0.7044, 0.6922, 0.7906], ["N", "1a", 0.8036, 0.1924, 0.1939]], "relaxed_in": "r²SCAN+U (U = 1.4 eV on Ti)", "starting_structure": "a measured one from the Crystallography Open Database"}, "ground_state": {"method": "r²SCAN+U", "program": "our DFT code", "energy_above_hull_meV_per_atom": 0, "magnetic_order": "ferromagnetic", "kind_of_order_is_decided_in_this_method": false}, "notes_on_the_results": {"notes": ["The remaining notes are on the crystal's structure and ground state.", "The crystal's relaxation began in space group P2_13 with 68 atoms in the primitive cell, and didn't keep that symmetry.", "The magnetic order is undecided, since the lowest states are too close to rank with confidence.", "The gap depends on the order: in r²SCAN+U and on the same k-points, another state, with opposed spins and no net moment, has a gap that is 0.05 eV wider."]}, "run_times": {"this_property": ["Our DFT code, r²SCAN+U single point with Bader charges (68 atoms, 48 k-points, spin-polarised): 6.8 min on 16 vCPUs (AMD EPYC)."]}}